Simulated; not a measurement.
{"formula": "Ba3TaAs4", "space_group": "Pnma", "property": "relaxed structure and formation energy", "method": {"name": "r²SCAN+rVV10", "program": "dft"}, "notes": ["The values with spin–orbit coupling rest on a further run, with no atom moved. All the others leave it out.", "The hull is built from a list of measured and predicted phases of these elements, in the same method. Most of those were relaxed by a learned potential and then loosely by DFT, which in a few left the potential's cell as it was.", "In our tests the cohesive energies of 22 transition metals missed by 0.4 eV per atom on average, and a compound carries its elements' errors in proportion.", "The states at the Fermi level are averaged over about 0.1 eV.", "A label such as Ba1 counts that element's sites, in the structure's order.", "The formation energy is relative to bcc Ba, bcc Ta and grey As.", "Our list of phases has no other structure of this formula, so none was compared."], "structure": {"cell": {"a": 9.126, "b": 10.958, "c": 9.983}, "sites": [["Ba", "4c", 0.146, 0.25, 0.0826], ["Ba", "8d", 0.0474, 0.5462, 0.3068], ["Ta", "4c", 0.2458, 0.25, 0.5251], ["As", "4c", 0.0068, 0.25, 0.414], ["As", "4c", 0.2002, 0.25, 0.7633], ["As", "8d", 0.1426, 0.5463, 0.9802]], "relaxed_in": "r²SCAN+rVV10", "before_relaxation": {"source": "a calculated one from the Alexandria database", "space_group": "Pnma", "cell": {"a": 9.239, "b": 11.055, "c": 10.137}, "sites": [["Ba", "4c", 0.1448, 0.25, 0.0789], ["Ba", "8d", 0.0485, 0.5469, 0.3063], ["Ta", "4c", 0.2457, 0.25, 0.5247], ["As", "4c", 0.0074, 0.25, 0.4139], ["As", "4c", 0.1998, 0.25, 0.7619], ["As", "8d", 0.1419, 0.5459, 0.982]]}}, "values": {"formation_energy_eV_per_atom": -1.141, "energy_above_hull_meV_per_atom": 15, "cohesive_energy_eV_per_atom": 4.55, "band_gap_eV": 0.0, "states_at_fermi_level_per_eV_per_atom": 0.13, "unenhanced_sommerfeld_coefficient_mJ_per_K2_per_mol_of_atoms": 0.31, "density_g_per_cm3": 5.94, "volume_Å3_per_atom": 31.2, "magnetic_order": "none", "formation_energy_with_spin_orbit_eV_per_atom": -1.142, "band_gap_with_spin_orbit_eV": 0.0, "states_at_fermi_level_with_spin_orbit_per_eV_per_atom": 0.13, "dimensions_of_bonding": 3, "is_polar": false, "nearest_neighbours_Å": {"Ta–As": 2.41, "Ba–As": 3.23}, "neighbours": {"Ba1": "7 As at 3.23 to 3.54 Å", "Ba2": "7 As at 3.24 to 3.61 Å [1 more As at 4.26 Å]", "Ta": "4 As (1 at 2.41, 1 at 2.45 and 2 at 2.49 Å) [TaAs₄ tetrahedron, angles 104 to 127°]", "As1": "1 Ta at 2.45 Å and 6 Ba at 3.29 to 3.61 Å", "As2": "1 Ta at 2.41 Å and 5 Ba (1 at 3.23, 2 at 3.24 and 2 at 3.25 Å)", "As3": "1 Ta at 2.49 Å, 1 As at 2.82 Å (Ta–As–As 132°) and 5 Ba at 3.37 to 3.51 Å"}, "shortest_distances_of_other_pairs_Å": {"Ba–Ta": 3.81}, "lowest_mixture_of_other_formulas": [{"formula": "Ba2TaAs3", "space_group": "Cmcm", "share_of_atoms": 0.75, "formation_energy_eV_per_atom": -1.107, "structure_is_by_analogy": true}, {"formula": "Ba5As4", "space_group": "Cmce", "share_of_atoms": 0.141, "formation_energy_eV_per_atom": -1.375, "structure_is_by_analogy": true}, {"formula": "Ba3As4", "space_group": "Fdd2", "share_of_atoms": 0.109, "formation_energy_eV_per_atom": -1.213, "structure_is_by_analogy": true}], "energy_above_that_mixture_meV_per_atom": 15}, "notes_on_the_results": {"notes": ["DFT reaches this structure both by itself and after a learned potential has taken the relaxation's first steps. No distortion of lower symmetry was looked for, except any that an order of spins or orbitals brings, so the crystal may be unstable against one.", "Through its 7 As, Ba1 shares faces with 6 Ba, edges with 2 Ba and 1 Ta, and corners with 8 Ba and 5 Ta. Through its 7 As, Ba2 shares faces with 4 Ba, edges with 4 Ba and 3 Ta, and corners with 10 Ba and 1 Ta. Through its 4 As, Ta shares edges with 7 Ba, and corners with 7 Ba.", "No lower state came from starting with parallel or opposed spins."], "on_the_method": {"known_error": "On compounds with a large volume per atom in our tests, it missed measured formation enthalpies by 0.06 eV per atom and volumes by 1.7% on average. Its competing phases and elements may have used any of our builds. Put on one zero, their energies agreed within 0.13 meV per atom in nine of ten, but about one magnetic run in fifty ended in another state."}}, "run_times": {"relaxation_and_ground_state": ["The learned potential PET-MAD, first guess at the structure, which DFT may not use (32 atoms): 24 s on 4 vCPUs (AMD EPYC).", "r²SCAN+rVV10 single point, 13 runs: from 13 s (32 atoms, 36 k-points, light settings) to 56 s (64 atoms, 16 k-points, spin-polarised, light settings) on 16 vCPUs (AMD EPYC), summing to 6.6 min.", "r²SCAN+rVV10 relaxation, 3 runs (32 atoms): from 41 s (3×3×3 k-mesh, spin-polarised, 6 steps) to 54 s (54 k-points, 8 steps) on 16 vCPUs (AMD EPYC), summing to 2.3 min.", "r²SCAN+rVV10 single point with band energies (32 atoms, 54 k-points, bands at 84 k-points): 69 s on 16 vCPUs (AMD EPYC).", "r²SCAN+rVV10 single point with density of states (32 atoms, 24 k-points, 192-point k-mesh for the density of states): 36 s on 16 vCPUs (AMD EPYC).", "r²SCAN+rVV10+SOC single point with density of states (32 atoms, 24 k-points, 192-point k-mesh for the density of states): 3.0 min on 16 vCPUs (AMD EPYC).", "Together these used 3.7 vCPU-hours."]}}